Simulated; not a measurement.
{"formula": "Na2UZrN4", "space_group": "P2/m", "property": "electric field gradients and quadrupole couplings", "method": {"name": "r²SCAN", "program": "dft", "known_error": "In our tests on 74 crystals, 83 quadrupole couplings of various elements lay typically 10% from the measured ones, and within 25% four times in five, though small ones can be far off."}, "notes": ["The gradients are for atoms at rest. Vzz is the tensor's principal value of largest size. A coupling is the size of eQVzz/h, for the isotope's tabulated quadrupole moment Q (Stone, IAEA, INDC(NDS)-0833, 2021). A site's number counts its element's sites in the structure's order. The gradients are calculated with harder PAW data than usual, which can change the gradients at elements other than U by about a tenth.", "Spin–orbit coupling is left out, which can move the gradients at and beside U. In our tests it moved some heavy elements' by next to nothing, and Bi's in Bi₂Se₃ by over half.", "The remaining notes are on the crystal's structure and ground state.", "In our tests against measurement, r²SCAN bound U₂N₃ too strongly, by 0.12 to 0.15 eV per atom, though it had UN's formation energy right.", "The gap in r²SCAN is typically 20 to 30% too narrow, by our tests.", "With spin–orbit coupling a gap in r²SCAN is usually too narrow, so it needn't be nearer the real one than the gap without."], "values": {"sites": {"Na1": {"Vzz_1e21_V_per_m2": -0.91, "asymmetry": 0.06, "isotope": "23Na", "quadrupole_coupling_size_MHz": 2.3, "highest_NQR_line_MHz": 1.15}, "Na2": {"Vzz_1e21_V_per_m2": -0.76, "asymmetry": 0.24, "isotope": "23Na", "quadrupole_coupling_size_MHz": 1.9, "highest_NQR_line_MHz": 0.961}, "U": {"Vzz_1e21_V_per_m2": 65.4, "asymmetry": 0.43, "Vzz_axis": "at 62° to its shortest bond (to N)"}, "Zr": {"Vzz_1e21_V_per_m2": 10.3, "asymmetry": 0.59, "isotope": "91Zr", "quadrupole_coupling_size_MHz": 44.0, "highest_NQR_line_MHz": 12.5}, "N1": {"Vzz_1e21_V_per_m2": 1.65, "asymmetry": 0.3, "isotope": "14N", "quadrupole_coupling_size_MHz": 0.814, "highest_NQR_line_MHz": 0.672}, "N2": {"Vzz_1e21_V_per_m2": 1.23, "asymmetry": 0.21, "isotope": "14N", "quadrupole_coupling_size_MHz": 0.61, "highest_NQR_line_MHz": 0.49}}}, "structure": {"cell": {"a": 5.756, "b": 3.428, "c": 5.926, "beta": 108.19}, "sites": [["Na", "1a", 0, 0, 0], ["Na", "1e", 0.5, 0.5, 0], ["U", "1f", 0, 0.5, 0.5], ["Zr", "1g", 0.5, 0, 0.5], ["N", "2m", 0.2235, 0, 0.6892], ["N", "2n", 0.2613, 0.5, 0.313]], "relaxed_in": "r²SCAN", "starting_structure": "a calculated one from the Alexandria database"}, "ground_state": {"method": "r²SCAN", "program": "dft", "energy_above_hull_meV_per_atom": 0, "magnetic_order": "none"}, "run_times": {"this_property": ["r²SCAN single point with electric field gradients (8 atoms, 336 k-points, 800 eV cutoff): 86 s on 4 vCPUs (Intel Xeon)."]}}